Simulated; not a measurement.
{"formula": "V4Ge2C", "space_group": "Pbam", "property": "orbital make-up of the electronic states", "method": {"name": "r²SCAN, with Löwdin's projections of the states", "program": "our DFT code", "known_error": "In our tests on 61 crystals, our DFT code and VASP agreed within 0.05 eV on a centre and 1 point on a share nine times in ten, but another choice of orbitals often changes a share by 10 to 60% of itself, and typically moves a centre by 0.1 eV, or by 0.3 for an early metal's d and 0.7 for a metal's p."}, "notes": ["Our DFT code projects the states on free atoms' orbitals, made orthogonal by Löwdin's method, and our own script averages over energy, so counts and shares are approximate.", "A shell's centre is the mean energy of the middle 80% of its filled states, over all its element's atoms, and its marks are the means around their 10% and 90% points. Its count includes its share of the bonds, so a formally empty shell has one too.", "Energies are from the Fermi level, and states are counted down to −17 eV. A shell may have gaps between its marks, so its centre is a mean and needn't be a level. Weight in a distant band can pull a mark far out, and the centre too.", "Densities of states are of both spins, and are converged to about 5%, except beside narrow peaks and in dips. Those at the Fermi level are averaged over about 0.1 eV, so beside a steep edge they take in its tail.", "The rest of the states lies in shells that aren't named, such as most elements' outer s, or in no orbital, as between the atoms. Most metals' empty p shells aren't projected on, so their neighbours' counts and shares take in part of that weight."], "structure": {"cell": {"a": 6.539, "b": 9.124, "c": 3.006}, "sites": [["V", "4g", 0.1759, 0.0794, 0], ["V", "4h", 0.1367, 0.8024, 0.5], ["Ge", "4g", 0.0662, 0.3629, 0], ["C", "2b", 0, 0, 0.5]], "relaxed_in": "r²SCAN", "starting_structure": "a calculated one from the Alexandria database"}, "values": {"filled_shells": {"V 3d": {"electrons_per_atom": 4.0, "centre_eV": -2.08, "lower_mark_eV": -5.5, "upper_mark_eV": -0.5}, "Ge 4s": {"electrons_per_atom": 1.4, "centre_eV": -9.4, "lower_mark_eV": -11.2, "upper_mark_eV": -5.5}, "Ge 4p": {"electrons_per_atom": 3.0, "centre_eV": -3.64, "lower_mark_eV": -7.0, "upper_mark_eV": -1.7}, "C 2p": {"electrons_per_atom": 3.3, "centre_eV": -4.44, "lower_mark_eV": -5.7, "upper_mark_eV": -3.0}}, "states_at_the_fermi_level_per_eV_per_atom": 0.59, "mean_states_per_eV_per_atom_in_ranges_from_the_fermi_level": {"−1.5 to 0 eV": 0.74, "−0.3 to 0 eV": 0.51, "0 to 0.3 eV": 0.57, "0 to 1.5 eV": 0.87}, "shares_at_the_fermi_level_percent": {"V 3d": 91, "Ge 4p": 5, "C 2p": 1, "the rest": 4}, "states_at_the_fermi_level_per_eV_per_atom_of_its_element": {"V 3d": 0.93, "Ge 4s": 0.006, "Ge 4p": 0.097, "C 2p": 0.029}}, "ground_state": {"method": "r²SCAN", "program": "our DFT code", "energy_above_hull_meV_per_atom": 47, "magnetic_order": "none"}, "notes_on_the_results": {"notes": ["Within 1.5 eV of the Fermi level the density of states, per eV and atom and averaged over about 0.1 eV, is highest (1.41) at +1.40 eV. Within 1.5 eV of the Fermi level it is lowest (0.47) at −0.30 eV."]}, "run_times": {"this_property": ["Our DFT code, r²SCAN single point with density of states (14 atoms, 288 k-points, 1,760-point k-mesh for the density of states): 33 s on 16 vCPUs (AMD EPYC)."]}}